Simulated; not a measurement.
{"material": "NbPtSi on Ga₂AsP(001)", "family": "metallic compounds on III–V and II–VI semiconductors", "design": {"semiconductor": "Ga2AsP", "face": "(001)", "contact": "NbPtSi"}, "name": "NbPtSi on Ga₂AsP(001)", "semiconductor": "Ga2AsP", "semiconductor_face": "(001)", "contact": "NbPtSi", "contact_structure": "relaxed from COD 1522281", "contact_space_group": "Pnma", "spin": "none, so any magnetic order is left out", "terminating_element": null, "segregated_element": null, "method": "Periodic cells of alternating semiconductor and contact, each with two interfaces and its own orientation of the contact, which takes the strain. The learned potential PET-MAD chose each cell's endings and arrangement. Our DFT code then relaxed all but the semiconductor's middle in r²SCAN (PAW, 480 eV). A barrier joins r²SCAN's Fermi level to the bulk's HSE06 band edges through the electrostatic potential in that middle, with spin–orbit coupling in the valence edge. It and the interface energy are means of the cell's two interfaces. The interface energy is against the bulk semiconductor and the strained contact, whose strain energy is the learned potential's, at the chemical potentials given, which are in the middle of any range that is left free, and against the pure element for any added atoms. That with no reservoir has each cell at the potentials that favour it least, of those that the two crystals allow with the difference between the two mixed elements held as given. A relaxation has settled once its forces are under 0.12 eV/Å and the next step promises under 0.03 eV, or once they are under 0.35 eV/Å and two steps have gained under 0.03 eV.", "check_against_measurements": {"summary": "This method failed its comparison with measurements on such contacts. Against 47 published barriers of cleanly laid contacts on III–V crystals, nearly all pure metals and two on an antimony-covered face, it was 0.30 eV off (root mean square), and 0.19 eV too low on average. The difference between two contacts on one crystal was 0.22 eV off, which is worse than the 0.17 eV of predicting none, though the difference between two semiconductors under one metal did beat that. These compounds, the ordered alloys and interface energies are unchecked. So these values are this method's, and aren't known to be a real contact's.", "properties": {}}, "notes": ["arsenic's chemical potential is against its layers as r²SCAN relaxed them, which lie much further apart than in grey arsenic", "every interface is clean and at 0 K; the search lets the outer 3 to 4 Å of each crystal mix, which for a reactive metal can take up most or all of the contact, as that may be only 11 Å thick", "the search is short and can miss the lowest arrangement, and the barriers have no image lowering or band bending", "the k-mesh is shifted to leave out the zone's centre, so states at a band's very edge aren't sampled; a negative barrier means that the Fermi level lies in the band, and its size is rough", "VASP supplied the band edges' small steps from the k-mesh to the true extrema, and the spin–orbit shift", "the two mixed elements' chemical potentials differ as the energies of formation of GaAs and GaP do, or as nearly as the contact allows", "Ga₂AsP is an ordered crystal, which stands for the alloy with equal parts"], "caution": "Some of these results are doubtful; see the notes after them.", "electron_barrier_eV": 1.22, "hole_barrier_eV": 0.59, "hse06_band_gap_eV": 1.81, "interface_energy_J_per_m2": 1.17, "interface_energy_with_no_reservoir_J_per_m2": 1.76, "values_are": "means over the cells", "cells_without_a_result": 0, "barrier_standard_error_eV": 0.11, "barrier_standard_error_is": "from the difference between a cell's two interfaces", "chemical_potentials_against_the_elements_eV": {"Ga": -0.44, "As": -0.44, "P": -0.59, "Nb": -0.86, "Pt": -0.86, "Si": -0.86}, "cells": [{"contact_face": "(100)", "contact_strains_percent": [6.5, 2.9], "area_angstrom2": 61.8, "formula": "As20Ga41Nb20P20Pt23Si20", "electron_barrier_eV": 1.22, "hole_barrier_eV": 0.59, "interface_energy_J_per_m2": 1.13, "rough_electron_barriers_at_the_semiconductors_upper_and_lower_faces_from_the_field_in_its_middle_eV": [1.43, 1.0], "k_mesh": [4, 4, 1], "largest_force_eV_per_angstrom": 0.116, "relaxation_settled": true, "thickest_mixed_layer_angstrom": 0.0, "contact_atoms": 63, "contact_atoms_over_3.6_angstrom_from_the_semiconductors": 44, "structure_from_the_learned_potential": {"lattice_angstrom": [[7.861, 0.0, 0.0], [0.0, 7.861, 0.0], [-2.346, 1.968, 44.616]], "species": ["Pt", "Pt", "Si", "Si", "Si", "Si", "Pt", "Pt", "Nb", "Nb", "Nb", "Nb", "Pt", "Pt", "P", "P", "P", "P", "Ga", "Ga", "Ga", "Ga", "As", "As", "As", "As", "Ga", "Ga", "Ga", "Ga", "P", "P", "P", "P", "Ga", "Ga", "Ga", "Ga", "As", "As", "As", "As", "Ga", "Ga", "Ga", "Ga", "P", "P", "P", "P", "Ga", "Ga", "Ga", "Ga", "As", "As", "As", "As", "Ga", "Ga", "Ga", "Ga", "P", "P", "P", "P", "Ga", "Ga", "Ga", "Ga", "As", "As", "As", "As", "Ga", "Ga", "Ga", "Ga", "P", "P", "P", "P", "Ga", "Ga", "Ga", "Ga", "As", "As", "As", "As", "Ga", "Ga", "Ga", "Ga", "Ga", "Pt", "Pt", "Pt", "Si", "Si", "Si", "Si", "Pt", "Pt", "Nb", "Nb", "Nb", "Nb", "Pt", "Pt", "Si", "Si", "Si", "Si", "Pt", "Pt", "Nb", "Nb", "Nb", "Nb", "Pt", "Pt", "Si", "Si", "Si", "Si", "Pt", "Pt", "Nb", "Nb", "Nb", "Nb", "Pt", "Pt", "Si", "Si", "Si", "Si", "Pt", "Pt", "Nb", "Nb", "Nb", "Nb"], "cartesian_positions_angstrom": [[0.76, 1.96, -16.445], [0.751, 5.892, -16.432], [2.285, 7.854, -16.008], [2.281, 3.926, -16.004], [6.198, 5.89, -15.854], [6.203, 1.961, -15.852], [4.623, 7.852, -15.333], [4.615, 3.922, -15.331], [7.819, 3.918, -14.515], [7.824, 7.866, -14.515], [2.569, 5.9, -14.213], [2.564, 1.958, -14.213], [5.544, 5.886, -13.608], [5.54, 1.955, -13.607], [1.938, 3.928, -12.663], [1.937, 7.858, -12.657], [5.958, 3.922, -12.47], [5.956, 7.853, -12.47], [3.896, 3.931, -11.204], [3.897, 0.002, -11.2], [0.092, 3.922, -11.16], [0.088, 7.853, -11.158], [3.906, 5.895, -9.75], [3.905, 1.966, -9.749], [0.02, 5.888, -9.742], [0.021, 1.958, -9.742], [5.891, 5.894, -8.324], [5.891, 1.965, -8.323], [1.968, 5.895, -8.285], [1.968, 1.964, -8.284], [5.895, -0.002, -6.973], [5.895, 3.929, -6.972], [1.965, 7.86, -6.95], [1.965, 3.929, -6.95], [0.0, 0.0, -5.61], [7.861, 3.931, -5.61], [3.93, 7.862, -5.61], [3.93, 3.931, -5.61], [0.0, 1.965, -4.171], [0.0, 5.896, -4.171], [3.93, 1.965, -4.171], [3.93, 5.896, -4.171], [5.896, 1.965, -2.731], [5.896, 5.896, -2.731], [1.965, 1.965, -2.731], [1.965, 5.896, -2.731], [5.896, 0.0, -1.39], [5.896, 3.931, -1.39], [1.965, 7.862, -1.39], [1.965, 3.931, -1.39], [0.0, 0.0, -0.048], [7.861, 3.931, -0.048], [3.93, 7.862, -0.048], [3.93, 3.931, -0.048], [0.0, 1.965, 1.39], [0.0, 5.896, 1.39], [3.93, 1.965, 1.39], [3.93, 5.896, 1.39], [5.896, 1.965, 2.83], [5.896, 5.896, 2.83], [1.965, 1.965, 2.83], [1.965, 5.896, 2.83], [5.896, 0.0, 4.172], [5.896, 3.931, 4.172], [1.965, 7.862, 4.172], [1.965, 3.931, 4.172], [0.0, 0.0, 5.513], [7.861, 3.931, 5.513], [3.93, 7.862, 5.513], [3.93, 3.931, 5.513], [0.005, 1.966, 6.959], [0.006, 5.895, 6.959], [3.923, 1.965, 6.938], [3.922, 5.895, 6.938], [5.88, 1.97, 8.376], [5.88, 5.894, 8.377], [1.979, 5.904, 8.406], [1.979, 1.958, 8.406], [5.878, 7.862, 9.7], [5.859, 3.931, 9.722], [1.986, 3.93, 9.745], [2.0, 7.861, 9.767], [7.847, 3.931, 11.027], [7.837, 7.862, 11.036], [3.98, 0.003, 11.141], [3.93, 3.932, 11.148], [7.783, 1.975, 12.436], [7.784, 5.883, 12.436], [3.99, 5.894, 12.609], [3.988, 1.969, 12.611], [1.91, 6.158, 13.816], [1.908, 1.726, 13.826], [5.955, 1.977, 14.133], [5.955, 5.89, 14.134], [1.461, 3.934, 15.304], [1.361, 7.863, 15.528], [6.472, 3.934, 15.782], [6.223, 0.003, 15.785], [3.847, 7.861, 16.325], [7.742, 5.976, 16.35], [7.74, 1.892, 16.352], [4.156, 3.931, 16.471], [2.571, 2.076, 16.927], [2.575, 5.788, 16.927], [5.519, 5.893, 17.85], [5.521, 1.981, 17.852], [0.393, 3.938, 18.134], [0.406, 0.004, 18.184], [3.501, 0.001, 18.81], [3.521, 3.931, 18.889], [2.023, 5.888, 19.346], [2.024, 1.976, 19.347], [5.922, 0.005, 19.565], [5.954, 3.936, 19.584], [7.473, 5.896, 20.099], [7.474, 1.971, 20.098], [4.3, 5.909, 20.828], [4.299, 1.959, 20.828], [1.626, 0.002, 21.142], [1.604, 3.935, 21.157], [6.327, -0.0, 21.97], [6.319, 3.93, 21.984], [-0.0, 5.895, 22.487], [-0.0, 1.962, 22.487], [3.921, -0.0, 22.628], [3.913, 3.93, 22.623], [2.414, 5.898, 23.145], [2.413, 1.963, 23.144], [5.543, 5.903, 23.95], [5.543, 1.961, 23.95], [0.389, -0.002, 24.258], [0.394, 3.931, 24.254], [3.526, -0.003, 25.03], [3.529, 3.928, 25.025], [2.018, 5.893, 25.549], [2.019, 1.964, 25.547], [5.938, 0.0, 25.733], [5.94, 3.931, 25.723], [7.455, 5.893, 26.227], [7.456, 1.963, 26.224], [4.341, 5.894, 27.016], [4.342, 1.967, 27.014], [1.596, -0.002, 27.31], [1.598, 3.928, 27.311]]}, "structure_relaxed_in_r2scan": {"lattice_angstrom": [[7.861, 0.0, 0.0], [0.0, 7.861, 0.0], [-2.326, 1.973, 44.696]], "species": ["Pt", "Pt", "Si", "Si", "Si", "Si", "Pt", "Pt", "Nb", "Nb", "Nb", "Nb", "Pt", "Pt", "P", "P", "P", "P", "Ga", "Ga", "Ga", "Ga", "As", "As", "As", "As", "Ga", "Ga", "Ga", "Ga", "P", "P", "P", "P", "Ga", "Ga", "Ga", "Ga", "As", "As", "As", "As", "Ga", "Ga", "Ga", "Ga", "P", "P", "P", "P", "Ga", "Ga", "Ga", "Ga", "As", "As", "As", "As", "Ga", "Ga", "Ga", "Ga", "P", "P", "P", "P", "Ga", "Ga", "Ga", "Ga", "As", "As", "As", "As", "Ga", "Ga", "Ga", "Ga", "P", "P", "P", "P", "Ga", "Ga", "Ga", "Ga", "As", "As", "As", "As", "Ga", "Ga", "Ga", "Ga", "Ga", "Pt", "Pt", "Pt", "Si", "Si", "Si", "Si", "Pt", "Pt", "Nb", "Nb", "Nb", "Nb", "Pt", "Pt", "Si", "Si", "Si", "Si", "Pt", "Pt", "Nb", "Nb", "Nb", "Nb", "Pt", "Pt", "Si", "Si", "Si", "Si", "Pt", "Pt", "Nb", "Nb", "Nb", "Nb", "Pt", "Pt", "Si", "Si", "Si", "Si", "Pt", "Pt", "Nb", "Nb", "Nb", "Nb"], "cartesian_positions_angstrom": [[0.777, 1.961, -16.54], [0.772, 5.893, -16.536], [2.269, 7.857, -16.036], [2.268, 3.928, -16.036], [6.264, 5.891, -15.824], [6.267, 1.96, -15.822], [4.586, 7.857, -15.337], [4.583, 3.925, -15.336], [7.826, 3.924, -14.52], [7.828, 7.86, -14.52], [2.62, 5.894, -14.218], [2.618, 1.961, -14.219], [5.508, 5.891, -13.614], [5.506, 1.961, -13.613], [1.928, 3.928, -12.679], [1.927, 7.858, -12.677], [5.97, 3.926, -12.478], [5.97, 7.856, -12.479], [3.891, 3.93, -11.234], [3.891, -0.001, -11.234], [0.083, 3.927, -11.155], [0.082, 7.858, -11.154], [3.905, 5.895, -9.762], [3.905, 1.964, -9.762], [0.029, 5.893, -9.731], [0.029, 1.963, -9.731], [5.888, 5.895, -8.323], [5.888, 1.964, -8.322], [1.979, 5.895, -8.277], [1.979, 1.964, -8.277], [5.894, -0.001, -6.971], [5.894, 3.93, -6.971], [1.966, 7.86, -6.945], [1.966, 3.93, -6.945], [0.0, 0.0, -5.61], [7.861, 3.931, -5.61], [3.93, 7.862, -5.61], [3.93, 3.931, -5.61], [0.0, 1.965, -4.171], [0.0, 5.896, -4.171], [3.93, 1.965, -4.171], [3.93, 5.896, -4.171], [5.896, 1.965, -2.731], [5.896, 5.896, -2.731], [1.965, 1.965, -2.731], [1.965, 5.896, -2.731], [5.896, 0.0, -1.39], [5.896, 3.931, -1.39], [1.965, 7.862, -1.39], [1.965, 3.931, -1.39], [0.0, 0.0, -0.048], [7.861, 3.931, -0.048], [3.93, 7.862, -0.048], [3.93, 3.931, -0.048], [0.0, 1.965, 1.39], [0.0, 5.896, 1.39], [3.93, 1.965, 1.39], [3.93, 5.896, 1.39], [5.896, 1.965, 2.83], [5.896, 5.896, 2.83], [1.965, 1.965, 2.83], [1.965, 5.896, 2.83], [5.896, 0.0, 4.172], [5.896, 3.931, 4.172], [1.965, 7.862, 4.172], [1.965, 3.931, 4.172], [0.0, 0.0, 5.513], [7.861, 3.931, 5.513], [3.93, 7.862, 5.513], [3.93, 3.931, 5.513], [0.008, 1.966, 6.959], [0.008, 5.896, 6.959], [3.924, 1.966, 6.933], [3.924, 5.896, 6.933], [5.88, 1.973, 8.371], [5.88, 5.891, 8.371], [1.984, 5.901, 8.403], [1.984, 1.962, 8.403], [5.871, 7.863, 9.69], [5.865, 3.932, 9.714], [1.994, 3.932, 9.741], [2.008, 7.863, 9.753], [7.851, 3.932, 11.016], [7.84, 7.863, 10.999], [3.98, 0.002, 11.138], [3.941, 3.932, 11.133], [7.778, 1.964, 12.421], [7.778, 5.901, 12.422], [4.007, 5.889, 12.611], [4.007, 1.976, 12.611], [1.909, 6.153, 13.781], [1.908, 1.721, 13.782], [5.972, 1.981, 14.124], [5.972, 5.886, 14.124], [1.49, 3.933, 15.303], [1.452, 7.866, 15.529], [6.456, 3.934, 15.777], [6.197, 0.003, 15.811], [3.845, 7.864, 16.353], [7.806, 5.984, 16.319], [7.806, 1.884, 16.321], [4.165, 3.934, 16.511], [2.584, 2.098, 16.975], [2.584, 5.768, 16.972], [5.559, 5.905, 17.84], [5.559, 1.962, 17.84], [0.298, 3.935, 18.13], [0.317, 0.002, 18.193], [3.474, 0.002, 18.833], [3.538, 3.934, 18.935], [1.989, 5.888, 19.344], [1.99, 1.979, 19.345], [5.866, 0.003, 19.608], [5.898, 3.934, 19.61], [7.467, 5.884, 20.135], [7.468, 1.984, 20.134], [4.263, 5.934, 20.868], [4.263, 1.933, 20.868], [1.662, 0.002, 21.185], [1.656, 3.934, 21.203], [6.323, 0.004, 21.973], [6.293, 3.934, 21.97], [0.016, 5.898, 22.488], [0.016, 1.97, 22.488], [3.928, 0.003, 22.706], [3.925, 3.933, 22.687], [2.388, 5.903, 23.2], [2.387, 1.963, 23.199], [5.592, 5.902, 23.958], [5.592, 1.966, 23.958], [0.328, 0.003, 24.298], [0.321, 3.934, 24.292], [3.549, 0.003, 25.08], [3.551, 3.933, 25.074], [1.993, 5.898, 25.579], [1.992, 1.97, 25.579], [5.904, 0.003, 25.786], [5.904, 3.934, 25.782], [7.464, 5.9, 26.284], [7.463, 1.968, 26.283], [4.254, 5.897, 27.099], [4.253, 1.97, 27.099], [1.642, 0.003, 27.377], [1.643, 3.934, 27.378]]}}, {"contact_face": "(110)", "contact_strains_percent": [6.5, 4.7], "area_angstrom2": 61.8, "formula": "As20Ga37Nb16P21Pt16Si14", "electron_barrier_eV": 1.22, "hole_barrier_eV": 0.59, "interface_energy_J_per_m2": 1.21, "k_mesh": [4, 4, 1], "largest_force_eV_per_angstrom": 0.111, "relaxation_settled": true, "thickest_mixed_layer_angstrom": 0.0, "contact_atoms": 46, "contact_atoms_over_3.6_angstrom_from_the_semiconductors": 27, "structure_from_the_learned_potential": {"lattice_angstrom": [[7.861, 0.0, 0.0], [0.0, 7.861, 0.0], [-2.05, -1.842, 39.465]], "species": ["Si", "Si", "Pt", "Nb", "Nb", "Pt", "Si", "Si", "Pt", "Nb", "Nb", "P", "Pt", "P", "P", "P", "P", "Ga", "Ga", "Ga", "Ga", "As", "As", "As", "As", "Ga", "Ga", "Ga", "Ga", "P", "P", "P", "P", "Ga", "Ga", "Ga", "Ga", "As", "As", "As", "As", "Ga", "Ga", "Ga", "Ga", "P", "P", "P", "P", "Ga", "Ga", "Ga", "Ga", "As", "As", "As", "As", "Ga", "Ga", "Ga", "Ga", "P", "P", "P", "P", "Ga", "Ga", "Ga", "Ga", "As", "As", "As", "As", "Ga", "Ga", "Ga", "Ga", "P", "P", "P", "P", "Ga", "Ga", "Ga", "Ga", "As", "As", "As", "As", "Ga", "Pt", "Nb", "Nb", "Si", "Pt", "Si", "Pt", "Nb", "Nb", "Pt", "Si", "Si", "Pt", "Nb", "Nb", "Pt", "Si", "Si", "Pt", "Nb", "Nb", "Pt", "Si", "Si", "Pt", "Nb", "Nb", "Pt", "Si", "Si", "Pt", "Nb", "Nb", "Pt"], "cartesian_positions_angstrom": [[6.002, 5.006, -16.895], [-0.025, 1.451, -16.423], [3.691, 5.604, -16.241], [0.214, 6.609, -15.952], [4.144, 2.791, -15.855], [7.695, 3.817, -15.47], [3.915, 0.166, -15.292], [2.052, 4.443, -14.824], [6.23, 0.693, -14.69], [1.802, 1.745, -14.437], [5.768, 5.789, -14.371], [5.916, 3.002, -14.12], [2.36, 6.713, -14.089], [1.988, 3.648, -12.652], [5.898, 7.561, -12.564], [1.891, 0.308, -12.41], [5.904, 4.189, -12.365], [3.93, 0.018, -11.214], [3.868, 3.904, -11.192], [0.086, 3.929, -11.195], [7.79, 7.831, -11.156], [3.893, 5.897, -9.772], [7.84, 1.963, -9.744], [3.952, 1.96, -9.733], [0.039, 5.872, -9.722], [5.884, 5.881, -8.34], [1.965, 1.953, -8.323], [5.898, 1.987, -8.284], [1.979, 5.899, -8.274], [5.895, -0.008, -6.971], [5.892, 3.944, -6.947], [1.966, 7.866, -6.948], [1.967, 3.917, -6.956], [0.0, 0.0, -5.61], [7.861, 3.931, -5.61], [3.93, 7.862, -5.61], [3.93, 3.931, -5.61], [0.0, 1.965, -4.171], [0.0, 5.896, -4.171], [3.93, 1.965, -4.171], [3.93, 5.896, -4.171], [5.896, 1.965, -2.731], [5.896, 5.896, -2.731], [1.965, 1.965, -2.731], [1.965, 5.896, -2.731], [5.896, 0.0, -1.39], [5.896, 3.931, -1.39], [1.965, 7.862, -1.39], [1.965, 3.931, -1.39], [0.0, 0.0, -0.048], [7.861, 3.931, -0.048], [3.93, 7.862, -0.048], [3.93, 3.931, -0.048], [0.0, 1.965, 1.39], [0.0, 5.896, 1.39], [3.93, 1.965, 1.39], [3.93, 5.896, 1.39], [5.896, 1.965, 2.83], [5.896, 5.896, 2.83], [1.965, 1.965, 2.83], [1.965, 5.896, 2.83], [5.896, 0.0, 4.172], [5.896, 3.931, 4.172], [1.965, 7.862, 4.172], [1.965, 3.931, 4.172], [0.0, 0.0, 5.513], [7.861, 3.931, 5.513], [3.93, 7.862, 5.513], [3.93, 3.931, 5.513], [-0.002, 1.968, 6.946], [-0.01, 5.893, 6.969], [3.949, 1.964, 6.952], [3.916, 5.894, 6.931], [1.97, 1.948, 8.364], [5.856, 5.884, 8.389], [1.976, 5.908, 8.394], [5.912, 1.991, 8.412], [2.032, 3.908, 9.691], [5.865, 7.853, 9.708], [1.962, 0.01, 9.747], [5.899, 3.953, 9.788], [0.107, 3.936, 11.03], [7.819, 7.816, 11.053], [3.939, 0.083, 11.097], [3.914, 3.861, 11.17], [7.579, 1.956, 12.354], [3.827, 5.951, 12.479], [0.307, 5.864, 12.584], [3.879, 1.912, 12.794], [5.916, 5.306, 13.547], [1.668, 1.79, 13.952], [2.139, 6.55, 14.41], [6.052, 2.399, 14.386], [2.018, 3.989, 14.832], [5.536, 7.52, 14.857], [0.013, 0.359, 14.997], [4.279, 4.635, 15.438], [7.702, 5.552, 15.605], [3.74, 1.842, 15.848], [0.352, 2.834, 16.22], [3.842, 6.985, 16.467], [5.88, 3.456, 16.802], [1.522, 7.764, 16.905], [6.089, 0.742, 17.308], [2.168, 4.923, 17.435], [5.572, 5.791, 17.804], [1.908, 2.124, 17.98], [7.861, 6.406, 18.236], [4.204, 2.81, 18.48], [7.638, 3.659, 18.854], [3.676, 7.838, 18.962], [0.294, 0.826, 19.35], [3.912, 5.103, 19.532], [5.844, 1.544, 19.833], [1.58, 5.79, 20.029], [6.039, 6.66, 20.422], [2.123, 2.955, 20.539], [5.556, 3.855, 20.88], [1.922, 0.207, 21.095], [7.879, 4.496, 21.439], [4.259, 0.885, 21.58], [7.603, 1.776, 21.935], [3.666, 5.928, 22.09], [0.238, 6.806, 22.383]]}, "structure_relaxed_in_r2scan": {"lattice_angstrom": [[7.861, 0.0, 0.0], [0.0, 7.861, 0.0], [-2.002, -1.807, 39.498]], "species": ["Si", "Si", "Pt", "Nb", "Nb", "Pt", "Si", "Si", "Pt", "Nb", "Nb", "P", "Pt", "P", "P", "P", "P", "Ga", "Ga", "Ga", "Ga", "As", "As", "As", "As", "Ga", "Ga", "Ga", "Ga", "P", "P", "P", "P", "Ga", "Ga", "Ga", "Ga", "As", "As", "As", "As", "Ga", "Ga", "Ga", "Ga", "P", "P", "P", "P", "Ga", "Ga", "Ga", "Ga", "As", "As", "As", "As", "Ga", "Ga", "Ga", "Ga", "P", "P", "P", "P", "Ga", "Ga", "Ga", "Ga", "As", "As", "As", "As", "Ga", "Ga", "Ga", "Ga", "P", "P", "P", "P", "Ga", "Ga", "Ga", "Ga", "As", "As", "As", "As", "Ga", "Pt", "Nb", "Nb", "Si", "Pt", "Si", "Pt", "Nb", "Nb", "Pt", "Si", "Si", "Pt", "Nb", "Nb", "Pt", "Si", "Si", "Pt", "Nb", "Nb", "Pt", "Si", "Si", "Pt", "Nb", "Nb", "Pt", "Si", "Si", "Pt", "Nb", "Nb", "Pt"], "cartesian_positions_angstrom": [[5.956, 4.99, -16.873], [-0.056, 1.48, -16.418], [3.654, 5.587, -16.287], [0.134, 6.611, -15.933], [4.068, 2.732, -15.839], [7.693, 3.838, -15.437], [3.908, 0.087, -15.288], [2.042, 4.419, -14.843], [6.195, 0.716, -14.716], [1.806, 1.727, -14.424], [5.777, 5.79, -14.366], [5.893, 3.01, -14.132], [2.304, 6.686, -14.115], [1.991, 3.671, -12.659], [5.936, 7.603, -12.572], [1.922, 0.277, -12.4], [5.899, 4.187, -12.368], [3.976, 0.023, -11.226], [3.869, 3.914, -11.184], [0.091, 3.941, -11.209], [7.802, 7.842, -11.156], [3.897, 5.909, -9.769], [7.849, 1.976, -9.748], [3.959, 1.962, -9.732], [0.04, 5.879, -9.724], [5.887, 5.882, -8.336], [1.968, 1.958, -8.318], [5.906, 1.99, -8.279], [1.979, 5.904, -8.27], [5.897, -0.006, -6.972], [5.894, 3.947, -6.947], [1.967, 7.872, -6.947], [1.97, 3.922, -6.957], [0.0, 0.0, -5.61], [7.861, 3.931, -5.61], [3.93, 7.862, -5.61], [3.93, 3.931, -5.61], [0.0, 1.965, -4.171], [0.0, 5.896, -4.171], [3.93, 1.965, -4.171], [3.93, 5.896, -4.171], [5.896, 1.965, -2.731], [5.896, 5.896, -2.731], [1.965, 1.965, -2.731], [1.965, 5.896, -2.731], [5.896, 0.0, -1.39], [5.896, 3.931, -1.39], [1.965, 7.862, -1.39], [1.965, 3.931, -1.39], [0.0, 0.0, -0.048], [7.861, 3.931, -0.048], [3.93, 7.862, -0.048], [3.93, 3.931, -0.048], [0.0, 1.965, 1.39], [0.0, 5.896, 1.39], [3.93, 1.965, 1.39], [3.93, 5.896, 1.39], [5.896, 1.965, 2.83], [5.896, 5.896, 2.83], [1.965, 1.965, 2.83], [1.965, 5.896, 2.83], [5.896, 0.0, 4.172], [5.896, 3.931, 4.172], [1.965, 7.862, 4.172], [1.965, 3.931, 4.172], [0.0, 0.0, 5.513], [7.861, 3.931, 5.513], [3.93, 7.862, 5.513], [3.93, 3.931, 5.513], [-0.011, 1.969, 6.943], [-0.012, 5.893, 6.974], [3.938, 1.965, 6.959], [3.914, 5.894, 6.94], [1.951, 1.948, 8.37], [5.853, 5.876, 8.397], [1.974, 5.912, 8.406], [5.907, 1.988, 8.412], [2.008, 3.908, 9.705], [5.861, 7.855, 9.705], [1.938, 0.018, 9.752], [5.892, 3.94, 9.796], [0.089, 3.962, 11.064], [7.801, 7.809, 11.07], [3.922, 0.098, 11.076], [3.9, 3.867, 11.165], [7.562, 1.955, 12.368], [3.848, 5.964, 12.429], [0.267, 5.889, 12.631], [3.894, 1.913, 12.793], [5.872, 5.218, 13.575], [1.671, 1.804, 13.936], [2.173, 6.545, 14.401], [6.027, 2.421, 14.389], [2.014, 3.976, 14.842], [5.539, 7.497, 14.858], [0.033, 0.399, 15.024], [4.269, 4.597, 15.469], [7.717, 5.556, 15.637], [3.749, 1.795, 15.87], [0.376, 2.802, 16.249], [3.863, 6.945, 16.471], [5.924, 3.451, 16.802], [1.529, 7.762, 16.92], [6.122, 0.752, 17.3], [2.165, 4.904, 17.424], [5.557, 5.748, 17.852], [1.936, 2.107, 18.013], [7.847, 6.395, 18.23], [4.236, 2.814, 18.486], [7.665, 3.641, 18.897], [3.711, 7.825, 18.966], [0.359, 0.77, 19.378], [3.884, 5.087, 19.573], [5.91, 1.555, 19.825], [1.565, 5.821, 20.039], [6.036, 6.655, 20.472], [2.144, 2.975, 20.555], [5.533, 3.829, 20.905], [1.975, 0.201, 21.155], [7.85, 4.522, 21.451], [4.315, 0.96, 21.563], [7.617, 1.778, 21.977], [3.708, 5.974, 22.108], [0.237, 6.809, 22.438]]}}], "notes_on_the_results": {"notes": ["in cell 2 the two interfaces together are rich in the semiconductor's anions, as the search could choose among a face's endings and add atoms; a real contact with fewer to draw on could have another barrier", "the search could add or remove atoms at the chemical potentials given, as if from a reservoir, and the interface energy includes what that gained; had the two crystals been their only source, with pure elements left over or the alloy's proportions shifted, the same cells would give 1.76 J/m², or less if those elements reacted in turn", "along (001) this ordered alloy is a stack of pure planes, and the search tried only three of each face's four endings, so which parent compound's layer meets the contact, and a surplus of up to a plane, may come from that limit or from only a slight preference"]}, "run_times": ["structure search with the learned potential PET-MAD, 2 runs (124 to 144 atoms): 611 to 862 s each on 16 vCPUs (AMD EPYC).", "r²SCAN relaxation in our DFT code, 2 runs (124 to 144 atoms): 120 to 180 s each on 16 vCPUs (AMD EPYC).", "r²SCAN single point in our DFT code (144 atoms): 1,033 s on 16 vCPUs (AMD EPYC).", "r²SCAN single point in our DFT code (124 atoms): 177 s on 16 vCPUs (Intel Xeon)."]}